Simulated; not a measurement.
{"formula": "LiH", "space_group": "Fm-3m", "property": "point defect", "of": {"defect": "Pm on Li's site"}, "method": {"name": "HSE06 supercell at one k-point, with the atoms held where r²SCAN left them after a search in PBEsol, and corrected for its size, with the 4f electrons of Pm held in the core, as many as Pm³⁺ has", "program": "VASP 6.6.1, with our DFT code for the band gap and the permittivities, and pydefect 0.10.1 for the correction", "known_error": "This sort of defect wasn't checked systematically, but donors' levels deeper than 0.1 eV were 0.3 eV from measured ones on average, and anion vacancies' 0.5 eV; any level at which the 4f shell of Pm gains or loses an electron is missing, and so is any charge that needs one."}, "notes": ["The 4f electrons of Pm are held in the core, so any band edge, level or trapping that they would bring is left out.", "Each charge's spin was chosen at a k-point that splits degenerate levels, and in PBEsol unless another came close there, so a higher one may be the true one. Only the nearest neighbours are listed, so longer bonds may be left out.", "The remaining notes are on the crystal's structure and ground state.", "The gap in r²SCAN is typically 20 to 30% too narrow, by our tests."], "caution": "Some of these results are doubtful; see the notes after them.", "structure": {"cell": {"a": 4.005}, "sites": [["Li", "4a", 0, 0, 0], ["H", "4b", 0.5, 0.5, 0.5]], "relaxed_in": "r²SCAN", "starting_structure": "a measured one, of the deuterated compound, from the Crystallography Open Database"}, "values": {"host_band_gap_eV": 3.97, "stable_charges": [2, 1, 0], "transition_levels": [{"charges": "+2/+1", "above_valence_band_eV": 2.47, "below_conduction_band_eV": 1.5}, {"charges": "+1/0", "above_valence_band_eV": 3.24, "below_conduction_band_eV": 0.73}]}, "ground_state": {"method": "r²SCAN", "program": "our DFT code", "energy_above_hull_meV_per_atom": 0, "magnetic_order": "none"}, "notes_on_the_results": {"notes": ["Charges from +2 to −2 were calculated, in a supercell of 96 atoms whose images lie 9.8 Å apart. There, at one mean-value k-point, away from Γ, VASP relaxed 20 defect structures with PBEsol, and then, with r²SCAN, the best at each charge that the defect held. A relaxation stops, often at its first step in the second functional, once it is predicted to gain under 4 meV more in the first or 8 meV in the second, and that gain is counted. One that runs out of steps may have up to 50 meV left. The size correction (after Kumagai and Oba) uses a static permittivity of 13.4.", "VASP then ran HSE06 on four of the defect's structures and on the perfect cell, with the atoms held. Those are the states that were stable in r²SCAN or might become so, and the hybrid hasn't tested any other charge. The valence-band top is the perfect cell's highest level, moved by r²SCAN's step from its k-point to the true top, and the gap of 4.0 eV is HSE06's by our DFT code.", "As the Fermi level rises through the gap, the defect's charge goes from +2 to +1, then 0. (+2/+1) lies 2.47 eV above the valence-band top and 1.50 eV below the conduction-band bottom. (+1/0) lies 3.24 eV above the valence-band top and 0.73 eV below the conduction-band bottom. No negative state was found to be stable in the gap (though the crossing (0/−1) lies only 0.19 eV inside the conduction band).", "Counting from the valence-band top, the study from r²SCAN's energies, in the same gap, has (+2/+1) at 2.58 eV; (+1/0) at 3.32 eV.", "At a charge of +2, it has 8 H at 2.07 to 2.53 Å, where Li had 6 H at 2.00 Å, and lies 0.5 Å off the site, and 4 H atoms have moved 0.7 Å off their sites. At a charge of +1, with one unpaired electron and 74% of the atoms' spin on one Pm, it has 8 H at 2.15 to 2.56 Å, where Li had 6 H at 2.00 Å, and lies 0.4 Å off the site. At a charge of 0, with two unpaired electrons and 72% of the atoms' spin on one Pm, it has 6 H at 2.17 to 2.30 Å, where Li had 6 H at 2.00 Å.", "HSE06 often makes so wide a gap too narrow, by a few tenths of an eV or, in the widest, by over 2 eV, so levels may lie further from one edge or both than is given, and one just inside the true gap may be missed.", "The remaining notes are on the crystal's structure and ground state.", "Its volume ends 5% smaller than in the measured structure from which it began, which is beyond the usual error."]}, "run_times": {"this_property": ["Our DFT code, r²SCAN single point (2 atoms, 8×8×8 k-mesh): 3 s on 4 vCPUs (Intel Xeon).", "Our DFT code, HSE06 single point with band energies (2 atoms, 7×7×7 k-mesh, bands at 1 k-point): 3 s on 16 vCPUs (Intel Xeon).", "Our DFT code, r²SCAN single point with band energies (2 atoms, 10×10×10 k-mesh, bands at 4 k-points): 3 s on 4 vCPUs (Intel Xeon).", "Our DFT code, r²SCAN DFPT Γ-point phonons, permittivity and Born charges with their ground state (2 atoms, 8×8×8 k-mesh, 12×12×12 k-mesh for the density and further k-points of its own for the field's response): 8 s on 4 vCPUs (Intel Xeon).", "pydefect, finite-size charge corrections, 21 runs: 2 to 3 s each on 4 vCPUs (Intel Xeon), summing to 47 s.", "Its runs, timed or not, include those on the perfect crystal, and the semilocal search for the defect's structures."]}}